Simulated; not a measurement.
{"material": "Hf0.5Zr0.5O2 with Sr on 3.12% of the cation sites and compensating vacancies on 1.56% of the O sites, as a (001) film at -2% biaxial strain", "wanted": "its permittivity, stiffness and piezoelectric constants", "series": ["Hf0.5Zr0.5O2 with 1 Sr on cation sites and 1 anion vacancy, in a cell of 32 formula units, as a (001) film: the strain changes", "Fluorite oxides with 1 Sr on cation sites and 1 anion vacancy, in a cell of 32 formula units, as a (001) film at -2% strain: the host changes", "Hf0.5Zr0.5O2 with 1 X on cation sites and 1 anion vacancy, in a cell of 32 formula units, as a (001) film at -2% strain: the element X changes", "Hf0.5Zr0.5O2 with n Sr on cation sites and n anion vacancies, in a cell of 32 formula units, as a (001) film at -2% strain: the number n changes"], "method": "Plane-wave PAW DFT in our DFT code, at 0 K, in a neutral periodic cell of 32 formula units, Zr16Hf15SrO63, with a smooth cutoff centred at 570 eV (510 in HSE06). Structures were searched with the learned potential PET-MAD, and relaxed on the forces of r²SCAN+rVV10. The cations are in one fixed quasi-random arrangement. Vacancies and guest anions are on the lowest sites that a search of each stress-free phase found. The search for the tetragonal phase leans against forms in which Hf and Zr lose their eighth bond, so such a form can lie lower. The film is a bulk cell with no surfaces, whose plane is held at this strain from the same composition's stress-free polar phase (positive is tensile). It can stretch and shear out of that plane. The other phases are clamped to that plane, each in the lowest of the orientations that fit it best. One that wasn't found may last in an orientation that fits less well. Values in r²SCAN, PBEsol and LDA are each relaxed again in that functional, on its own lattice. Gaps are between the last filled and the first empty level on four k-points that include Γ, after a search for lower electronic states, and HSE06's are on the r²SCAN+rVV10 structures. Optical permittivities and Born charges are by perturbation theory, on k-points that our DFT code refines. The ions' harmonic response, the stiffness and the Berry phases are by finite differences on the k-point (¼, ¼, ¼).", "definitions": "Permittivities are relative and at fixed strain, stiffnesses are at fixed field, and piezoelectric constants are the proper ones. All are those of one domain, with no part from moving walls, hopping defects or a change of phase. Axes 1, 2 and 3 are x, y and z, which lie along or near each cell's a, b and c. In the polar phase a is the long axis, and c points along the polarisation as counted from the fluorite structure. The tetragonal phase has a cell like the fluorite's, and its fourfold axis is that of its largest shift, which is usually a. d33f is along the normal of the film, with the plane across it clamped. A mean is a third of the trace. Stiffnesses are the slopes of the stress in the strained state, and C13 is that of σ3. The effective polar frequency is that at which one vibration with all the Born charges' strength would give the ions' part of the permittivity. The shifts are means along axis 3, for a field or a strain along it, and linearity is tested only there. Coordinations are Hoppe's effective ones.", "known_errors": ["Mean errors of r²SCAN+rVV10 against measurements at room temperature, with marks that were set beforehand: monoclinic and polar fluorites' static permittivity, 17% on 4 values (mark 25%); bulk yttria-stabilised zirconia's static permittivity, 21% on 4 values (mark 20%) and 44% on 1 change with doping, which misses; doped tetragonal and cubic films' static permittivity, 41% on 6 values (mark 25%), which misses; yttria-stabilised zirconia's optical permittivity, 9% on 1 value (mark 10%).", "For HfO2 and its alloys alone, the sizes were off by these amounts: static permittivity −31 to +145% (8 values).", "For ZrO2 and its alloys alone, the sizes were off by these amounts: static permittivity −11 to +27% (6 values); optical permittivity +9% (1 value).", "Laboratories differ by up to about half on these permittivities. Stiffnesses, piezoelectric constants, strained films and uncompensated vacancies weren't checked against measurements.", "Against denser k-meshes, in one or two doped cells, the semilocal permittivities, stiffnesses and e33 moved by 0.2% at most, and the shears' e by under 2%, but the one k-point splits tetragonal HfO2's two equal principal values by up to 6%.", "In 16 polar cells VASP, along our DFT code's patterns of shifts, differed on average by 2.9% in the ions' part of ε33, 3.7% in e33 and 0.6% in C33.", "In 3 doped hafnias, the standard deviation between two or three quasi-random arrangements was 0 to 2% in the monoclinic phase's mean static permittivity, 1 to 5% in the polar one's, 18 to 39% in the tetragonal one's and 7 to 43% in e33.", "In 5 doped zirconias, the standard deviation between two or three quasi-random arrangements was 0 to 1% in the monoclinic phase's mean static permittivity, 1 to 10% in the polar one's, 2 to 7% in the tetragonal one's and 3 to 32% in e33."], "doubts": ["Some of these results are doubtful; see the notes after them."], "phases": {"polar orthorhombic (Pca2₁)": {"mean_static_permittivity": {"r²SCAN+rVV10": 21.7, "r²SCAN": 22.2, "PBEsol": 22.9, "LDA": 21.9}, "static_permittivity_normal_to_the_film": {"r²SCAN+rVV10": 24.1, "r²SCAN": 24.5, "PBEsol": 24.9, "LDA": 24.0}, "static_permittivity_11_22_33": {"r²SCAN+rVV10": [18.9, 22.0, 24.1], "r²SCAN": [19.4, 22.6, 24.5], "PBEsol": [20.0, 23.6, 24.9], "LDA": [19.0, 22.6, 24.0]}, "mean_optical_permittivity": {"r²SCAN+rVV10": 4.86, "r²SCAN": 4.83, "PBEsol": 5.28, "LDA": 5.29}, "e33_C_per_m2": {"r²SCAN+rVV10": -0.97, "r²SCAN": -0.74, "PBEsol": -0.86, "LDA": -1.16}, "e31_C_per_m2": {"r²SCAN+rVV10": -0.75, "r²SCAN": -0.85, "PBEsol": -0.68, "LDA": -0.49}, "e32_C_per_m2": {"r²SCAN+rVV10": -1.83, "r²SCAN": -1.75, "PBEsol": -1.73, "LDA": -1.78}, "e15_C_per_m2": {"r²SCAN+rVV10": -0.04, "r²SCAN": -0.07, "PBEsol": -0.03, "LDA": 0.02}, "e24_C_per_m2": {"r²SCAN+rVV10": 0.73, "r²SCAN": 0.73, "PBEsol": 0.77, "LDA": 0.8}, "d33f_pm_per_V": {"r²SCAN+rVV10": -2.46, "r²SCAN": -1.85, "PBEsol": -2.25, "LDA": -2.9}, "C11_C22_C33_GPa": {"r²SCAN+rVV10": [437, 378, 400], "r²SCAN": [426, 381, 404], "PBEsol": [419, 366, 388], "LDA": [445, 380, 403]}, "C23_C13_C12_GPa": {"r²SCAN+rVV10": [140, 139, 191], "r²SCAN": [141, 134, 185], "PBEsol": [138, 138, 186], "LDA": [144, 153, 203]}, "C44_C55_C66_GPa": {"r²SCAN+rVV10": [93, 96, 136], "r²SCAN": [92, 92, 133], "PBEsol": [86, 90, 129], "LDA": [90, 97, 136]}, "gap_eV": {"r²SCAN+rVV10": 4.17, "r²SCAN": 4.2, "PBEsol": 3.68, "LDA": 3.65, "HSE06": 5.29}, "lattice_constants_A": {"r²SCAN+rVV10": [5.156, 4.945, 5.156], "r²SCAN": [5.172, 4.956, 5.17], "PBEsol": [5.148, 4.939, 5.151], "LDA": [5.103, 4.903, 5.112]}, "what_explains_them_in_r²SCAN+rVV10": {"angles_deg": [89.9, 90.2, 90.0], "volume_per_cation_site_A3": 32.87, "density_g_per_cm3": 8.261, "by_element": {"Sr": {"coordination": 6.2, "bond_A": 2.426, "bader_charge_e": 1.58, "mean_born_charge_e": 2.67, "shift_against_O_pm_per_MV_per_cm": 0.84, "shift_against_O_pm_per_percent_of_strain": -2.11}, "Hf": {"coordination": 6.7, "bond_A": 2.114, "bader_charge_e": 2.72, "mean_born_charge_e": 5.23, "shift_against_O_pm_per_MV_per_cm": 0.76, "shift_against_O_pm_per_percent_of_strain": -0.8}, "Zr": {"coordination": 6.7, "bond_A": 2.128, "bader_charge_e": 2.68, "mean_born_charge_e": 5.3, "shift_against_O_pm_per_MV_per_cm": 0.81, "shift_against_O_pm_per_percent_of_strain": -0.87}, "O": {"coordination": 3.4, "bond_A": 2.121, "bader_charge_e": -1.35, "mean_born_charge_e": -2.63}}, "mean_stress_in_the_plane_GPa": -9.5, "anions'_mean_polar_shift_A": 0.297, "vacancies'_and_guest_anions'_sites": [{"what": "anion vacancy", "bonded_sites": ["Hf", "Sr", "Zr"], "nearest_dopant_A": 2.0}], "effective_polar_frequency_per_cm": 321, "ions'_part_of_the_permittivity_33": {"linear": 19.3, "between fields of ±1 MV/cm": 19.3}, "with_the_ions_clamped": {"e33_C_per_m2": 0.63, "C33_GPa": 442}, "ions'_part_of_e33_C_per_m2": {"linear": -1.6, "between strains of ±0.5%": -1.6}}}, "tetragonal (P4₂/nmc)": {"orientation": "It has its fourfold axis along the film's normal.", "mean_static_permittivity": {"r²SCAN+rVV10": 51.1, "r²SCAN": 33.6, "PBEsol": 51.7, "LDA": 46.0}, "static_permittivity_normal_to_the_film": {"r²SCAN+rVV10": 21.8, "r²SCAN": 21.6, "PBEsol": 22.7, "LDA": 21.6}, "static_permittivity's_principal_values": {"r²SCAN+rVV10": [21.4, 57.3, 74.7], "r²SCAN": [21.6, 37.5, 41.8], "PBEsol": [22.4, 57.4, 75.2], "LDA": [21.5, 47.5, 68.9]}, "mean_optical_permittivity": {"r²SCAN+rVV10": 4.88, "r²SCAN": 4.83, "PBEsol": 5.32, "LDA": 5.35}, "gap_eV": {"r²SCAN+rVV10": 4.54, "r²SCAN": 4.46, "PBEsol": 4.03, "LDA": 3.97, "HSE06": 5.68}, "lattice_constants_A": {"r²SCAN+rVV10": [5.156, 4.945, 5.214], "r²SCAN": [5.172, 4.956, 5.25], "PBEsol": [5.148, 4.939, 5.199], "LDA": [5.103, 4.903, 5.135]}, "share_of_Hf_and_Zr_with_eight_bonds_of_those_that_vacancies_allow": {"r²SCAN+rVV10": 0.81, "r²SCAN": 0.48, "PBEsol": 0.81, "LDA": 0.96}, "what_explains_them_in_r²SCAN+rVV10": {"angles_deg": [90.4, 90.1, 90.0], "volume_per_cation_site_A3": 33.24, "density_g_per_cm3": 8.169, "by_element": {"Sr": {"coordination": 6.9, "bond_A": 2.447, "bader_charge_e": 1.59, "mean_born_charge_e": 2.63, "shift_against_O_pm_per_MV_per_cm": 3.31}, "Hf": {"coordination": 6.5, "bond_A": 2.125, "bader_charge_e": 2.73, "mean_born_charge_e": 5.27, "shift_against_O_pm_per_MV_per_cm": 0.6}, "Zr": {"coordination": 6.5, "bond_A": 2.139, "bader_charge_e": 2.69, "mean_born_charge_e": 5.39, "shift_against_O_pm_per_MV_per_cm": 1.19}, "O": {"coordination": 3.3, "bond_A": 2.136, "bader_charge_e": -1.36, "mean_born_charge_e": -2.66}}, "mean_stress_in_the_plane_GPa": -4.0, "anions'_mean_tetragonal_shift_along_a_b_c_A": [0.01, 0.01, 0.27], "vacancies'_and_guest_anions'_sites": [{"what": "anion vacancy", "bonded_sites": ["Hf", "Hf", "Sr", "Zr"], "nearest_dopant_A": 2.1}], "effective_polar_frequency_per_cm": 193, "ions'_part_of_the_permittivity_33": {"linear": 17.2, "between fields of ±1 MV/cm": 22.4}}}, "monoclinic (P2₁/c)": {"orientation": "It has its long axis (when stress-free) along the film's normal and its twofold axis in the film's plane.", "mean_static_permittivity": {"r²SCAN+rVV10": 17.8, "r²SCAN": 18.1, "PBEsol": 18.6, "LDA": 17.7}, "static_permittivity_normal_to_the_film": {"r²SCAN+rVV10": 15.5, "r²SCAN": 15.7, "PBEsol": 16.0, "LDA": 15.2}, "static_permittivity's_principal_values": {"r²SCAN+rVV10": [15.1, 18.8, 19.5], "r²SCAN": [15.3, 19.3, 19.8], "PBEsol": [15.7, 19.7, 20.5], "LDA": [15.0, 18.6, 19.6]}, "mean_optical_permittivity": {"r²SCAN+rVV10": 4.72, "r²SCAN": 4.69, "PBEsol": 5.12, "LDA": 5.13}, "gap_eV": {"r²SCAN+rVV10": 4.29, "r²SCAN": 4.35, "PBEsol": 3.79, "LDA": 3.74, "HSE06": 5.38}, "lattice_constants_A": {"r²SCAN+rVV10": [5.156, 4.945, 5.36], "r²SCAN": [5.172, 4.956, 5.391], "PBEsol": [5.148, 4.939, 5.37], "LDA": [5.103, 4.903, 5.319]}, "what_explains_them_in_r²SCAN+rVV10": {"angles_deg": [97.8, 90.0, 90.0], "volume_per_cation_site_A3": 33.85, "density_g_per_cm3": 8.02, "by_element": {"Sr": {"coordination": 5.5, "bond_A": 2.385, "bader_charge_e": 1.59, "mean_born_charge_e": 2.69, "shift_against_O_pm_per_MV_per_cm": 0.6}, "Hf": {"coordination": 6.6, "bond_A": 2.106, "bader_charge_e": 2.71, "mean_born_charge_e": 5.17, "shift_against_O_pm_per_MV_per_cm": 0.42}, "Zr": {"coordination": 6.5, "bond_A": 2.12, "bader_charge_e": 2.67, "mean_born_charge_e": 5.24, "shift_against_O_pm_per_MV_per_cm": 0.45}, "O": {"coordination": 3.3, "bond_A": 2.115, "bader_charge_e": -1.35, "mean_born_charge_e": -2.6}}, "mean_stress_in_the_plane_GPa": -9.4, "vacancies'_and_guest_anions'_sites": [{"what": "anion vacancy", "bonded_sites": ["Hf", "Sr", "Zr"], "nearest_dopant_A": 2.0}], "effective_polar_frequency_per_cm": 359, "ions'_part_of_the_permittivity_33": {"linear": 11.0, "between fields of ±1 MV/cm": 11.0}}}}, "changes": {"from": "Hf0.5Zr0.5O2 with Sr on 3.12% of the cation sites and compensating vacancies on 1.56% of the O sites, as a (001) film at 0% biaxial strain", "the polar phase's static permittivity normal to the film": {"r²SCAN+rVV10": -0.7, "r²SCAN": -1.0, "PBEsol": -0.7, "LDA": -0.2, "methods_agree_on_the_sign": "too close to tell"}, "the polar phase's e33, in C/m²": {"r²SCAN+rVV10": 0.52, "r²SCAN": 0.58, "PBEsol": 0.53, "LDA": 0.44, "methods_agree_on_the_sign": "yes"}, "the polar phase's d33 with its plane clamped, in pm/V": {"r²SCAN+rVV10": 1.56, "r²SCAN": 1.69, "PBEsol": 1.62, "LDA": 1.43, "methods_agree_on_the_sign": "yes"}, "the monoclinic phase's static permittivity normal to the film, with its long axis (when stress-free) along the film's normal and its twofold axis in the film's plane": {"r²SCAN+rVV10": -0.3, "r²SCAN": -0.5, "PBEsol": -0.4, "LDA": -0.3, "methods_agree_on_the_sign": "yes"}}, "r²SCAN+rVV10_structure_of_the_polar_phase": {"cell_A": [[10.313, 0.0, 0.0], [0.0, 9.89, 0.0], [-0.034, 0.013, 10.312]], "fractional_positions": {"Sr": "0.0014 0.0175 0.9998", "Hf": "0.9806 0.9882 0.5027; 0.0147 0.7591 0.2517; 0.9811 0.4931 0.5020; 0.0160 0.2606 0.7420; 0.7321 0.7588 0.5006; 0.7286 0.2572 0.4991; 0.5175 0.7581 0.7505; 0.5159 0.7592 0.2501; 0.4886 0.4941 0.9984; 0.4821 0.4905 0.4976; 0.5178 0.2583 0.7475; 0.2632 0.9853 0.2538; 0.2321 0.7568 0.0013; 0.2306 0.7589 0.5012; 0.2525 0.2632 0.9874", "Zr": "0.0131 0.7595 0.7534; 0.9852 0.4828 0.9990; 0.0104 0.2646 0.2686; 0.7661 0.9878 0.7480; 0.7660 0.9873 0.2506; 0.7391 0.7625 0.0018; 0.7654 0.4885 0.7510; 0.7645 0.4921 0.2485; 0.7297 0.2565 0.0010; 0.4814 0.9870 0.0005; 0.4816 0.9871 0.5011; 0.5137 0.2580 0.2500; 0.2635 0.9845 0.7535; 0.2663 0.4938 0.7459; 0.2636 0.4923 0.2445; 0.2357 0.2569 0.4971", "O": "0.8672 0.8516 0.8717; 0.8780 0.8487 0.6232; 0.8700 0.8506 0.3788; 0.8747 0.8411 0.1327; 0.9356 0.5813 0.8188; 0.8143 0.5873 0.5677; 0.9340 0.5851 0.3197; 0.8146 0.5802 0.0620; 0.8722 0.3413 0.8749; 0.8782 0.3517 0.6232; 0.8650 0.3535 0.3792; 0.8852 0.3466 0.1275; 0.9338 0.0856 0.7780; 0.8076 0.0812 0.5507; 0.9395 0.0827 0.3096; 0.8023 0.0927 0.0765; 0.6162 0.8956 0.8768; 0.6283 0.8937 0.6249; 0.6168 0.8936 0.3759; 0.6276 0.8972 0.1264; 0.6849 0.6609 0.8152; 0.5638 0.6600 0.5668; 0.6836 0.6608 0.3188; 0.5668 0.6613 0.0709; 0.6185 0.3967 0.8730; 0.6291 0.3953 0.6237; 0.6165 0.3963 0.3749; 0.6311 0.3950 0.1242; 0.6809 0.1592 0.8175; 0.5620 0.1596 0.5696; 0.6822 0.1619 0.3181; 0.5517 0.1634 0.0645; 0.3707 0.8484 0.8766; 0.3782 0.8499 0.6272; 0.3677 0.8489 0.3763; 0.3811 0.8526 0.1259; 0.4360 0.5887 0.8178; 0.3155 0.5876 0.5657; 0.4326 0.5860 0.3138; 0.3156 0.5830 0.0635; 0.3748 0.3558 0.8680; 0.3823 0.3514 0.6208; 0.3656 0.3542 0.3698; 0.3848 0.3555 0.1195; 0.4257 0.0930 0.8228; 0.3118 0.0856 0.5700; 0.4315 0.0859 0.3182; 0.2901 0.0843 0.0686; 0.1274 0.8832 0.8709; 0.1270 0.8968 0.6247; 0.1176 0.8959 0.3787; 0.1378 0.8790 0.1350; 0.1818 0.6536 0.8234; 0.0662 0.6593 0.5713; 0.1845 0.6587 0.3240; 0.0722 0.6426 0.0812; 0.1242 0.3921 0.8738; 0.1308 0.3947 0.6229; 0.1177 0.4010 0.3755; 0.1291 0.3533 0.1189; 0.1714 0.1521 0.8331; 0.0617 0.1664 0.5557; 0.1819 0.1596 0.3144"}}, "notes_on_the_results": {"doubts": ["In r²SCAN the tetragonal cell has distorted with the cell's own period, and only 48% of the Hf and Zr that could have eight bonds keep them. That can halve its permittivity. The other methods are in a less distorted form.", "The tetragonal phase's ions don't respond linearly to fields of ±1 MV/cm in r²SCAN+rVV10, so its linear values may hold only for much smaller ones."]}, "run_times": ["one phase's search with PET-MAD, and its r²SCAN+rVV10 relaxations in our DFT code, 3 runs (95 atoms): 459 to 1,059 s each on 4 vCPUs (AMD EPYC).", "one phase's search with PET-MAD, and its r²SCAN+rVV10 relaxations in our DFT code, 3 runs (95 atoms): 551 to 1,806 s each on 8 vCPUs (AMD EPYC).", "one phase's r²SCAN+rVV10 relaxations in our DFT code as a clamped film, with starts and steps from PET-MAD, 3 runs (95 atoms): 155 to 426 s each on 8 vCPUs (Intel Xeon).", "r²SCAN+rVV10 relaxations and responses to fields and strains, for 3 phases, in our DFT code (95 atoms): 4,098 s on 16 vCPUs (Intel Xeon).", "the phases relaxed again in r²SCAN, in our DFT code, with steps from PET-MAD (95 atoms): 252 s on 8 vCPUs (AMD EPYC).", "r²SCAN relaxations and responses to fields and strains, for 3 phases, in our DFT code (95 atoms): 3,028 s on 16 vCPUs (Intel Xeon).", "the phases relaxed again in PBEsol, in our DFT code, with steps from PET-MAD (95 atoms): 207 s on 8 vCPUs (Intel Xeon).", "PBEsol relaxations and responses to fields and strains, for 3 phases, in our DFT code (95 atoms): 3,199 s on 16 vCPUs (Intel Xeon).", "the phases relaxed again in LDA, in our DFT code, with steps from PET-MAD (95 atoms): 275 s on 8 vCPUs (Intel Xeon).", "LDA relaxations and responses to fields and strains, for 3 phases, in our DFT code (95 atoms): 1,082 s on 16 vCPUs (AMD EPYC).", "HSE06 single points in our DFT code, with a search for lower electronic states (95 atoms): 1,572 s on 16 vCPUs (Intel Xeon 6975P-C)."]}